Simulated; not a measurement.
{"formula": "Cs2LiRhCl6", "space_group": "P-3m1", "property": "relaxed structure and formation energy", "method": {"name": "r²SCAN+rVV10", "program": "dft"}, "notes": ["A learned potential took the relaxation's first steps, and DFT finished it. No distortion of lower symmetry was looked for, except any that an order of spins or orbitals brings, so the crystal may be unstable against one.", "The hull is built from a list of measured and predicted phases of these elements, in the same method. Most of those were relaxed by a learned potential and then loosely by DFT, which in a few left the potential's cell as it was.", "In our tests the cohesive energies of 22 transition metals missed by 0.4 eV per atom on average, and a compound carries its elements' errors in proportion.", "The formation energy is relative to bcc Cs, bcc Li, fcc Rh and Cl₂ molecules.", "Our list of phases has no other structure of this formula, so none was compared.", "In our tests on compounds of Rh, Ir, Pd, Pt or Au with oxygen or a halogen, the gap in r²SCAN+rVV10 was typically 30 to 50% narrower than HSE06's, which may itself be too wide."], "structure": {"cell": {"a": 7.099, "c": 5.964}, "sites": [["Cs", "2d", "1/3", "2/3", 0.246], ["Li", "1a", 0, 0, 0], ["Rh", "1b", 0, 0, 0.5], ["Cl", "6i", 0.1561, 0.8439, 0.7301]], "relaxed_in": "r²SCAN+rVV10", "before_relaxation": {"source": "a calculated one, made by putting other elements into a structure from the Materials Project or the Crystallography Open Database and relaxing it with the learned potential PET-OMat", "space_group": "P-3m1", "cell": {"a": 7.369, "c": 6.19}, "sites": [["Cs", "2d", "1/3", "2/3", 0.2718], ["Li", "1a", 0, 0, 0], ["Rh", "1b", 0, 0, 0.5], ["Cl", "6i", 0.1498, 0.8502, 0.7266]]}}, "values": {"formation_energy_eV_per_atom": -1.822, "energy_above_hull_meV_per_atom": 0, "cohesive_energy_eV_per_atom": 3.51, "band_gap_eV": 2.07, "gap_is_direct": false, "least_direct_gap_eV": 2.1, "density_g_per_cm3": 3.75, "volume_Å3_per_atom": 26.03, "magnetic_order": "none", "dimensions_of_bonding": 3, "is_polar": false, "nearest_neighbours_Å": {"Rh–Cl": 2.36, "Li–Cl": 2.51, "Cs–Cl": 3.55}, "neighbours": {"Cs": "12 Cl (6 at 3.55, 3 at 3.62 and 3 at 3.77 Å) [CsCl₁₂ anticuboctahedron]", "Li": "6 Cl at 2.51 Å [LiCl₆ octahedron, angles 83 to 97°]", "Rh": "6 Cl at 2.36 Å [RhCl₆ octahedron]", "Cl": "1 Rh at 2.36 Å, 1 Li at 2.51 Å and 4 Cs (2 at 3.55, 1 at 3.62 and 1 at 3.77 Å)"}, "shortest_distances_of_other_pairs_Å": {"Li–Rh": 2.98}, "lowest_mixture_of_other_formulas": [{"formula": "Cs3Rh2Cl9", "space_group": "P6_3/mmc", "share_of_atoms": 0.7, "formation_energy_eV_per_atom": -1.616, "structure_is_from": "Alexandria"}, {"formula": "Cs3Li2Cl5", "space_group": "Imm2", "share_of_atoms": 0.167, "formation_energy_eV_per_atom": -2.257, "structure_is_from": "the Materials Project"}, {"formula": "LiCl", "space_group": "Fm-3m", "share_of_atoms": 0.133, "formation_energy_eV_per_atom": -2.126, "structure_is_from": "the Materials Project"}], "energy_above_that_mixture_meV_per_atom": -32}, "notes_on_the_results": {"notes": ["Through its 6 Cl, Li shares faces with 2 Rh. Through its 6 Cl, Rh shares faces with 2 Li. That count leaves out Cs.", "The relaxed crystal is itself among the listed phases, one built by analogy with a form of Rb₂LiRhCl₆.", "No moments survive from a start with parallel spins.", "The band gap is indirect, from M to L. The least direct gap lies at M."], "on_the_method": {"known_error": "On compounds with a large volume per atom in our tests, it missed measured formation enthalpies by 0.06 eV per atom and volumes by 1.7% on average. Its competing phases and elements may have used any of our builds. Put on one zero, their energies agreed within 0.13 meV per atom in nine of ten, but about one magnetic run in fifty ended in another state."}}, "run_times": {"relaxation_and_ground_state": ["r²SCAN+rVV10 single point, 2 runs (10 atoms): 13 s (48 k-points, spin-polarised) and 13 s (189 k-points) on 4 vCPUs (Intel Xeon).", "r²SCAN+rVV10 relaxation (10 atoms, 48 k-points, 5 steps): 13 s on 4 vCPUs (Intel Xeon).", "r²SCAN+rVV10 single point with band energies, 2 runs (10 atoms, 48 k-points): 6 s (bands at 80 k-points) and 8 s (bands at 56 k-points) on 16 vCPUs (Intel Xeon).", "Together these used 6.3 vCPU-minutes."]}}